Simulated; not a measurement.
{"formula": "Nb3Zn2N", "space_group": "P4_132", "property": "orbital make-up of the electronic states", "method": {"name": "r²SCAN, with Löwdin's projections of the states", "program": "our DFT code", "known_error": "In our tests on 61 crystals, our DFT code and VASP agreed within 0.05 eV on a centre and 1 point on a share nine times in ten, but another choice of orbitals often changes a share by 10 to 60% of itself, and typically moves a centre by 0.1 eV, or by 0.3 for an early metal's d and 0.7 for a metal's p."}, "notes": ["Our DFT code projects the states on free atoms' orbitals, made orthogonal by Löwdin's method, and our own script averages over energy, so counts and shares are approximate.", "A shell's centre is the mean energy of the middle 80% of its filled states, over all its element's atoms, and its marks are the means around their 10% and 90% points. Its count includes its share of the bonds, so a formally empty shell has one too.", "What a shell has below the lowest energy that is counted, as in the 2s bands of N, O and F, is left out, so its count can be short.", "In our tests against measurement (in arXiv:1505.05245 and arXiv:2007.11150), r²SCAN put the d states of Zn and Cd 1.6 to 3.2 eV too high.", "Energies are from the Fermi level, and states are counted down to −12 eV, or −17 for Zn 3d. A shell may have gaps between its marks, so its centre is a mean and needn't be a level. Weight in a distant band can pull a mark far out, and the centre too.", "Densities of states are of both spins, and are converged to about 5%, except beside narrow peaks and in dips. Those at the Fermi level are averaged over about 0.1 eV, so beside a steep edge they take in its tail.", "The rest of the states lies in shells that aren't named, such as most elements' outer s, or in no orbital, as between the atoms. Most metals' empty p shells aren't projected on, so their neighbours' counts and shares take in part of that weight."], "values": {"filled_shells": {"Nb 4d": {"electrons_per_atom": 4.3, "centre_eV": -2.42, "lower_mark_eV": -6.2, "upper_mark_eV": -0.6}, "Zn 3d": {"electrons_per_atom": 9.9, "centre_eV": -7.31, "lower_mark_eV": -7.7, "upper_mark_eV": -6.8}, "N 2p": {"electrons_per_atom": 4.0, "centre_eV": -5.51, "lower_mark_eV": -7.0, "upper_mark_eV": -3.5}}, "states_at_the_fermi_level_per_eV_per_atom": 0.2, "mean_states_per_eV_per_atom_in_ranges_from_the_fermi_level": {"−1.5 to 0 eV": 0.61, "−0.3 to 0 eV": 0.27, "0 to 0.3 eV": 0.24, "0 to 1.5 eV": 0.39}, "shares_at_the_fermi_level_percent": {"Nb 4d": 83, "N 2p": 4, "Zn 3d": 2, "the rest": 12}, "states_at_the_fermi_level_per_eV_per_atom_of_its_element": {"Nb 4d": 0.33, "Zn 3d": 0.011, "N 2p": 0.042}}, "structure": {"cell": {"a": 6.977}, "sites": [["Nb", "12d", 0.125, 0.2077, 0.4577], ["Zn", "8c", 0.0719, 0.0719, 0.0719], ["N", "4a", 0.375, 0.375, 0.375]], "relaxed_in": "r²SCAN", "starting_structure": "a calculated one from the Alexandria database"}, "ground_state": {"method": "r²SCAN", "program": "our DFT code", "energy_above_hull_meV_per_atom": 0, "magnetic_order": "none"}, "notes_on_the_results": {"notes": ["Within 1.5 eV of the Fermi level the density of states, per eV and atom and averaged over about 0.1 eV, is highest (0.92) at −1.30 eV. It stays above half of that from −2.63 to −0.33 eV, which reaches beyond those 1.5 eV. Within 1.5 eV of the Fermi level it is lowest (0.18) at −0.05 eV."]}, "run_times": {"this_property": ["Our DFT code, r²SCAN single point with density of states (24 atoms, 5×5×5 k-mesh, 10×10×10 k-mesh for the density of states): 47 s on 16 vCPUs (AMD EPYC)."]}}